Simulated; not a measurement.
{"film": "amorphous In–Ga–Zn oxide (In:Ga:Zn = 2:1:3)", "defect": "an oxygen vacancy", "method": "Plane-wave PAW DFT in VASP 6.6.1, with the potentials In_d, Ga_d_GW, Zn, O and H, at 450 eV, in a periodic amorphous cell of about 72 metal atoms, made self-consistent at the one k-point (¼, ¼, ¼). Each run begins with a rough one in PBEsol, which in a charged cell gives a BRMIX warning, as it starts from neutral atoms. Every run is a single point at a structure that r²SCAN relaxed in our DFT code, in a cell that a learned potential had quenched. A defect's structure is a minimum from a search about one site. It needn't be the lowest there, nor its charge the stable one. The cell has one defect for about 100 O, and a uniform background cancels any charge. Its O are matched to the perfect film's by the least movement, which also names any vacant site, and a distance from the defect is from the nearest of that site and its H. r²SCAN and LAK are meta-GGAs, and HSE06 is a screened hybrid. A shift is a core electron's binding energy, as XPS sees it, less its element's mean in the perfect cell. An initial-state shift has no hole, and is that of the depth of r²SCAN's 1s level, for the metals too. A shift with the hole comes from the cost in total energy of taking an electron from one atom's O 1s, In 3d, Ga 2p or Zn 2p shell and out of the cell, while the valence electrons relax, without spin, and the atoms and the other core electrons are held. That cost less the 1s level's depth is set against its mean over eight O, or two atoms of that metal, drawn at random from the perfect cell, and the difference is added to the initial-state shift. A defect's cell is aligned with the perfect one on the levels of the half of the atoms that lie furthest from the defect. The atoms described are any hydroxyl's O, the nearest metal to any H on metal and, where electrons are trapped, the nearby metal or pair of metals whose spheres gain most s electrons in r²SCAN. Beside an H, those must also match the metals that hold the electrons in our DFT code. If that leaves no O or no metal, the most changed one is added, which is that within 4 Å whose 1s level the defect moves most, up or down. In, Ga and Zn count as bonded to O within 2.65, 2.35 and 2.5 Å, and to H within 2.45, 2.2 and 2.25, and H to O within 1.3.", "film's_making": "The film is modelled by 7 cubic, periodic and stoichiometric cells of 162 atoms, with no surface and no hydrogen of their own. A learned potential cooled each from a melt, at 10 K/ps from 1,900 to 700 K, at no pressure. 3 more of this film's cells were dropped for beginning to crystallise. r²SCAN relaxed the cells to zero pressure, though a cube keeps a shear stress of about 1 GPa, and aged them: it put a vacancy (neutral, and +2) or a proton at each O, or a hydride beside each metal atom, relaxed, undid that and relaxed again, and kept any form that was over 0.04 eV lower with no O–O or metal–metal bond. A wider search can still find lower ones. A sputtered or ALD film isn't made so, and its structure may differ.", "known_errors": "An initial-state shift can have the wrong sign beside a defect: in our first 450 or so defects, r²SCAN's hole added 0.4 to 1.0 eV at a hydroxyl, and took 0.3 to 1.0 eV from a metal with trapped electrons, 0.2 ± 0.1 from a hydride's metal and 0.1 ± 0.2 from an O beside a vacancy. Beside a charged defect that was alone, with no free carriers, the shifts would be roughly 0.2 eV higher for each positive charge and lower for each negative one, which can be 100% of them, and that isn't added. The few drawn atoms leave the zero of the shifts with a hole unsure by about 0.04 eV, or 8% of a shift of 0.5 eV. In five defects' cells, a cutoff of 600 eV or four k-points moved r²SCAN's shifts by at most 0.01 eV, or 2% of their mean size. Between gases, such shifts were within about 5% of those of PySCF with all electrons, though each metal had only two or three gases. No larger cell was tried, and no second code has repeated a film.", "lab_check": "Against hydroxyls' measured O 1s shifts in eight crystalline hydroxides and oxyhydroxides, r²SCAN's were 14% (0.16 eV) off on average, mostly too small, which passes our bar of 25%. LAK's and HSE06's were 12% off. In amorphous InGaZnO₄, ZnGa₂O₄ and ZnAl₂O₄, seven separations of O 1s from a metal's line, less the same in that metal's own oxide, were 92% (0.23 eV) off in r²SCAN, which misses that bar, though the sources themselves scatter by 0.1 to 0.3 eV. The shifts of metal–metal bonds in GaSe and InSe had the right sign and were 33% too small, but are too few for a test. No shift at a vacancy or a hydride was checked.", "series": "XPS shifts: oxygen vacancies in amorphous In–Ga–Zn oxide (In:Ga:Zn = 2:1:3)", "cell": {"name": "cell 4, site 109", "atoms_with_no_defect": "In24 Ga12 Zn36 O90", "side_Å": 12.63, "film's_density_g/cm³": 6.06}, "charge": "+2", "metals_about_the_vacant_site_in_the_perfect_film": "GaZn3", "atoms_within_4_Å_of_the_defect_or_described_below,_by_their_numbers_in_this_cell,_xyz_in_Å": "the vacant site: 0.00 0.00 0.00; Zn 47: -2.06 -0.58 -0.84; Zn 55: 2.37 -0.15 -0.21; O 126: -0.83 -0.38 -2.33; Zn 36: 0.04 -0.60 2.48; O 113: 0.28 2.74 0.59; O 150: -2.29 1.53 -0.65; O 89: -1.83 -0.44 2.15; Ga 30: -0.89 2.72 -0.78; O 102: -1.89 -2.35 0.05; O 135: 2.62 1.65 -0.57; O 151: 2.28 -0.84 -2.02; O 121: 0.61 1.11 3.04; O 76: 0.45 -2.42 2.25; O 91: 2.90 -1.31 1.13; Zn 50: -0.31 -3.30 0.63; O 82: 0.12 2.48 -2.36; Ga 29: -0.22 2.64 2.33; Zn 44: 0.70 -0.93 -3.34; O 130: 0.85 -3.50 -1.00; In 5: -1.63 1.20 -3.27", "atoms": [{"line": "O 1s of atom 91", "is": "the most changed O within 4 Å", "neighbours_(and_how_many_O_each_metal_has)": "Zn at 1.85 Å (3 O), Zn at 1.93 Å (4 O), In at 2.07 Å (5 O)", "from_the_defect_Å": 3.37, "in_the_perfect_film": "Zn at 1.93 Å (4 O), Zn at 1.95 Å (5 O), In at 2.05 Å (5 O)", "moved_from_there_Å": 0.13, "initial-state_shift_in_r²SCAN_eV": 0.3, "of_which_the_change_from_the_perfect_film_eV": 0.49, "shift_with_the_hole_eV": {"r²SCAN": 0.36, "LAK": 0.36, "HSE06": 0.37}}, {"line": "Zn 2p of atom 36", "is": "the most changed metal within 4 Å", "neighbours": "O at 1.88, 1.89 and 1.91 Å; nearest metal Ga at 3.20 Å", "from_the_defect_Å": 2.55, "in_the_perfect_film": "O at 1.94, 1.98, 1.99 and 2.02 Å; nearest metal Zn at 2.96 Å", "moved_from_there_Å": 0.52, "initial-state_shift_in_r²SCAN_eV": 1.01, "of_which_the_change_from_the_perfect_film_eV": 1.09, "shift_with_the_hole_eV": {"r²SCAN": 0.75, "LAK": 0.72, "HSE06": 0.85}}], "other_atoms_within_4_Å": {"columns": "the atom (and its neighbours), its distance from the defect in Å, its initial-state shift in r²SCAN, and the change in that from the perfect film, in eV", "rows": ["Zn 47 (4 O, was 5 O) 2.30 0.05 0.29", "Zn 55 (3 O, was 4 O) 2.39 0.65 0.99", "O 126 (InZn2, was In2Zn2) 2.50 -0.54 -0.20", "O 113 (InGa2) 2.82 -0.01 -0.11", "O 150 (InGaZn, was In2GaZn) 2.83 0.08 0.12", "O 89 (GaZn2) 2.86 0.02 0.18", "Ga 30 (4 O) 2.97 -0.10 0.10", "O 102 (InZn3, was In2Zn2) 3.02 -0.05 -0.14", "O 135 (In2Zn2) 3.15 -0.18 0.07", "O 151 (Zn4) 3.16 0.02 0.23", "O 121 (InGaZn) 3.30 0.36 0.27", "O 76 (Zn4) 3.33 0.21 0.12", "Zn 50 (4 O) 3.38 -0.28 -0.05", "O 82 (In3Ga) 3.42 0.00 -0.15", "Ga 29 (4 O) 3.53 -0.23 -0.03", "Zn 44 (4 O) 3.54 0.10 -0.16", "O 130 (In2Zn2, was InZn3) 3.74 -0.07 0.32", "In 5 (5 O, was 6 O) 3.85 -0.23 0.01"]}, "initial-state_shifts_in_r²SCAN_of_the_cell's_89_O": {"mean_change_from_the_perfect_film_of_the_12_within_4_Å_eV": 0.1, "greatest_eV": {"here": 0.79, "at_the_same_sites_in_the_perfect_film": 0.77}, "number_over_+0.8_eV": {"here": 0, "at_the_same_sites_in_the_perfect_film": 0}}, "rough_addition_to_the_shifts_beside_the_defect_if_it_were_alone,_with_no_background_or_free_carriers,_as_a_point_charge_in_the_film's_calculated_static_permittivity_eV": 0.37, "mean_seconds_for_one_hole_on_16_vCPUs,_with_the_last_two_starting_from_r²SCAN's_orbitals": {"the start in PBEsol": 276, "r²SCAN": 410, "LAK": 445, "HSE06": 2757}, "run_times": ["r²SCAN ground state, with core levels and field gradients, in VASP, 2 runs (161 to 162 atoms): 672 to 1,136 s each on 16 vCPUs (AMD EPYC, Intel Xeon).", "single points with a core hole in r²SCAN, then LAK, then HSE06, in VASP, 2 runs (161 atoms): 3,621 to 4,159 s each on 16 vCPUs (AMD EPYC, Intel Xeon).", "LAK ground state, with core levels and field gradients, in VASP (161 atoms): 451 s on 16 vCPUs (AMD EPYC).", "HSE06 ground state, with core levels and field gradients, in VASP (161 atoms): 3,272 s on 16 vCPUs (Intel Xeon)."]}